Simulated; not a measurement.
{"formula": "SrCuN", "space_group": "C2/c", "property": "band gap under pressure", "method": {"name": "r²SCAN, from cells of slightly less and more volume with the shape and atoms relaxed, at 0 K", "program": "dft", "known_error": "In our tests of r²SCAN on nine mostly stiff crystals without moments, the gap's dE/d ln V was on average 1.0 eV from the measured one and its dE/dP 7 meV per GPa, though a soft crystal's error per GPa can be many times that."}, "caution": "Some of these results are doubtful; see the notes after them.", "structure": {"cell": {"a": 13.924, "b": 5.345, "c": 8.946, "beta": 103.41}, "sites": [["Sr", "4e", 0, 0.2719, 0.25], ["Sr", "8f", 0.1682, 0.2366, 0.6262], ["Cu", "4c", 0.25, 0.25, 0], ["Cu", "8f", 0.0723, 0.2448, 0.9333], ["N", "4a", 0, 0, 0], ["N", "8f", 0.1615, 0.4797, 0.884]], "relaxed_in": "r²SCAN", "starting_structure": "a guess, made by putting other elements into another crystal's structure, and relaxing or resizing it with learned potentials"}, "values": {"gap_slope_with_pressure_meV_per_GPa": -8.3, "gap_slope_with_log_volume_eV": 0.57, "least_direct_gap_slope_with_log_volume_eV": 0.57, "hydrostatic_bulk_modulus_GPa": 68.5}, "ground_state": {"method": "r²SCAN", "program": "dft", "energy_above_hull_meV_per_atom": 0, "band_gap_eV": 0.58, "magnetic_order": "none"}, "notes_on_the_results": {"notes": ["With 2% less and more volume (steps of 0.02 in ln V), and the shape and atoms relaxed, the pressure changes by +1.43 and −1.30 GPa, which is a bulk modulus of 68.5 GPa. Each 1% of volume changes a by 0.36%, b by 0.29% and c by 0.34%, and the angles too.", "The r²SCAN gap changes by −14 meV when squeezed and by +9 meV when stretched, so dE/d ln V is 0.57 eV and dE/dP is −8.3 meV per GPa.", "The gap stays direct, so the least direct gap has nearly the same slope.", "A slope of under 1 eV in the volume is within the method's error, so even its sign is unsure.", "The remaining notes are on the crystal's structure and ground state.", "At its size, the gap in r²SCAN is typically 20 to 40% too narrow, by our tests, and can be under half the real one."]}, "run_times": {"this_property": ["r²SCAN relaxation in a fixed cell, 7 runs (18 atoms, 120 k-points): from 16 s (3 steps) to 66 s (4 steps) on 16 vCPUs (Intel Xeon), summing to 3.5 min.", "r²SCAN single point with band energies, 3 runs (18 atoms, 72 k-points, bands at 50 k-points): 11 to 16 s each on 16 vCPUs (Intel Xeon), summing to 40 s.", "Together these used 66 vCPU-minutes."]}}